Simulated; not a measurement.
{"formula": "SrBi2Ta2O9", "space_group": "Cmc2_1", "property": "point defect", "of": {"defect": "N on O's site", "site": ["O", "8b", 0.1567, 0.317, 0.4772]}, "method": {"name": "DD-RSH-CAM supercell at one k-point, with the atoms relaxed from where r²SCAN left them after a search in PBEsol, and corrected for its size, with r²SCAN's changes of energy in a larger supercell of 252 atoms", "program": "VASP 6.6.1, with our DFT code for the band gap and the permittivities, and pydefect 0.10.1 for the correction", "known_error": "Four deep acceptors' levels were 0.4 to 1.2 eV deeper than measured; those tests had no larger supercell and no relaxation in the hybrid."}, "structure": {"cell": {"a": 25.136, "b": 5.553, "c": 5.558}, "sites": [["Sr", "4a", 0, 0.2479, 0], ["Bi", "8b", 0.1999, 0.2819, 0.0865], ["Ta", "8b", 0.0833, 0.2521, 0.4971], ["O", "4a", 0, 0.2068, 0.4828], ["O", "8b", 0.0675, 0.491, 0.7453], ["O", "8b", 0.0836, 0.0132, 0.2252], ["O", "8b", 0.1567, 0.317, 0.4772], ["O", "8b", 0.2502, 0.0203, 0.2954]], "relaxed_in": "r²SCAN", "starting_structure": "a measured one from the Crystallography Open Database"}, "values": {"host_band_gap_eV": 4.54, "stable_charges": [3, -1], "further_charges_may_be_stable": true, "transition_levels": [{"charges": "+3/-1", "above_valence_band_eV": 2.5, "below_conduction_band_eV": 2.05}]}, "ground_state": {"method": "r²SCAN", "program": "our DFT code", "energy_above_hull_meV_per_atom": 0, "magnetic_order": "none"}, "notes_on_the_results": {"notes": ["Charges from +3 to −1 were calculated, in a supercell of 112 atoms whose images lie 11.1 Å apart. There, at one mean-value k-point, away from Γ, VASP relaxed 100 defect structures with PBEsol, and then, with r²SCAN, the best at each charge that the defect held. A relaxation stops, often at its first step in the second functional, once it is predicted to gain under 4 meV more in the first or 8 meV in the second, and that gain is counted. One that runs out of steps may have up to 50 meV left. The size correction (after Kumagai and Oba) uses a static permittivity of 66 to 86 by axis. Each of three sites of O had its own search through the charges. The numbers here are for the site O4, on which the defect costs least in r²SCAN, to within 0.05 eV, at a charge of +3. Of the five sites that O has, only three were calculated.", "VASP then relaxed the perfect cell and five of the defect's structures in DD-RSH-CAM, on the same lattice. The perfect cell's atoms moved by up to 0.10 Å, which gained 0.75 eV, and the defect's structures were given the same moves beforehand. The valence-band top is the perfect cell's highest level, moved by r²SCAN's step from its k-point to the true top. The gap of 4.54 eV is DD-RSH-CAM's by our DFT code on r²SCAN's structure, plus the 0.02 eV by which relaxing widened it at the cell's k-point. These values leave out spin–orbit coupling, which narrows the ground state's gap by 0.02 eV. DD-RSH-CAM's share of exact exchange falls from 100% at short range to 19% at long range, which is the inverse of the crystal's electronic permittivity, and is half way between at 0.4 Å. Where a band edge is made of d levels whose shell isn't full, DD-RSH-CAM's gap can be far too wide: by 1 to 3 eV in the monoxides from MnO to NiO (Liu et al., 2020, J. Phys.: Condens. Matter 32, 015502). In our tests it is 0.7 eV too wide in TiO₂, whose shell is empty, and in LiCoO₂, whose cobalt has no moment, it is 6.5 eV where HSE06 gives 4.2.", "With r²SCAN, VASP also relaxed the states that are stable or nearly so in a larger supercell, of 252 atoms whose images lie 15.1 Å apart, and corrected them likewise. That changed their energies by −0.11 eV at +3, −0.05 eV at +2, −0.05 eV at +1, 0.00 eV at 0 and −0.01 eV at −1. DD-RSH-CAM wasn't run in that cell, and its energies at those charges are given the same changes.", "As the Fermi level rises through the gap, the defect's charge goes from +3 to −1. (+3/−1) lies 2.50 eV above the valence-band top and 2.05 eV below the conduction-band bottom. It takes more than one electron at once (negative U), and there the charge +2 lies 0.45 eV higher, +1 lies 0.76 eV higher and 0 lies 0.52 eV higher.", "Counting from the valence-band top, the study from r²SCAN's energies, in HSE06's gap of 3.8 eV, has (+3/−1) at 1.86 eV. That puts (+3/−1) 1.89 eV below HSE06's conduction-band bottom.", "At a charge of −1, it has 1 Ta at 1.87 Å and 1 Bi at 2.25 Å, where O had 1 Ta at 1.87 Å and 1 Bi at 2.35 Å. At a charge of +3, with two unpaired electrons and 90% of the atoms' spin on one N and one O, it has 1 O at 1.23 Å, where O had 1 Ta at 1.87 Å, and lies 0.3 Å off the site, and one O atom has moved 1.7 Å towards the defect's site.", "At a charge of +1 it can rearrange, but the best such structure that was found misses being stable by 0.76 eV where it comes nearest: it has 1 O at 1.37 Å and 1 Ta at 1.86 Å, where O had 1 Ta at 1.87 Å, and lies 0.4 Å off the site, and one O atom has moved 1.4 Å towards the defect's site.", "The defect's own relaxation in DD-RSH-CAM gained 0.26 eV at +3, 0.18 eV at +2, 0.12 eV at +1, 0.03 eV at 0 and 0.03 eV at −1.", "The levels on the other sites are only for information, and are from r²SCAN's energies in the first supercell, counted from HSE06's valence-band top. On O3 it costs as much in mid-gap, and has (+3/+2) at 0.90 eV; (+2/−1) at 1.66 eV. On O1 it costs 0.46 eV more in mid-gap, and has (+3/+2) at 1.00 eV; (+2/0) at 1.51 eV; (0/−1) at 1.74 eV.", "No charge more positive than +3 was calculated, though it may reach one, so a level may be missing. Each charge's spin was chosen in PBEsol, at a k-point that splits degenerate levels, so a higher one may be the true one. Only the nearest neighbours are listed, so longer bonds may be left out. An element's sites are numbered in the order in which the structure lists them.", "The remaining notes are on the crystal's structure and ground state.", "Without spin–orbit coupling, a wide gap in r²SCAN of an oxide of Bi is typically within about 10% of the measured edge of absorption."]}, "run_times": {"this_property": ["Our DFT code, r²SCAN DFPT permittivity and Born charges with their ground state (28 atoms, 48 k-points, further k-points of its own for the field's response): 35 s on 16 vCPUs (AMD EPYC).", "Our DFT code, RPA@r²SCAN dielectric matrix at one q-point with its ground state (28 atoms, 4 k-points, 1,618 empty bands, 150 eV screening cutoff): 56 s on 16 vCPUs (AMD EPYC).", "Our DFT code, DD-RSH-CAM single point (28 atoms, 36 k-points): 3.8 min on 16 vCPUs (AMD EPYC).", "Our DFT code, DD-RSH-CAM's screened stand-in single point with band energies, 2 runs (28 atoms, 36 k-points): 3.5 min (bands at 1 k-point) and 4.6 min (bands at 3 k-points) on 16 vCPUs (AMD EPYC).", "Our DFT code, r²SCAN single point (28 atoms, 36 k-points): 13 s on 4 vCPUs (AMD EPYC).", "Our DFT code, HSE06 single point with band energies (28 atoms, 36 k-points, bands at 3 k-points): 3.7 min on 16 vCPUs (AMD EPYC).", "Our DFT code, r²SCAN single point with band energies (28 atoms, 72 k-points, bands at 4 k-points): 10 s on 16 vCPUs (AMD EPYC).", "Our DFT code, r²SCAN DFPT Γ-point phonons, permittivity and Born charges with their ground state (28 atoms, 48 k-points, further k-points of its own for the field's response): 2.9 min on 16 vCPUs (AMD EPYC).", "pydefect, finite-size charge corrections, 109 runs: 1 to 4 s each on 4 vCPUs, summing to 4.4 min.", "Its runs, timed or not, include those on the perfect crystal, and the semilocal search for the defect's structures."]}}